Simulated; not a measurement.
{"formula": "LiBaCeSe3", "space_group": "Cmcm", "property": "refractive index and optical absorption", "method": {"name": "r²SCAN+rVV10 by independent particles, moved to HSE06's gap, without excitons, local fields, phonons or spin–orbit coupling", "program": "dft", "known_error": "We have no test on magnets, and in our tests on 54 other crystals with direct gaps over 1.2 eV, it missed the refractive index measured below the gap by 3% on average."}, "notes": ["Spin–orbit coupling, which is left out, splits a partly filled f shell, and may change the gap and this spectrum markedly.", "The onsets share the error of HSE06's gap. We have no test on such magnets, and in our tests on 44 magnetic insulators of 3d metals HSE06 missed the measured gap by 0.7 eV on average.", "Coordinates of k are in the reciprocal axes of the conventional cell.", "The remaining notes are on the crystal's structure and ground state.", "r²SCAN leaves the 4f electron of trivalent Ce at the Fermi level, which can make an insulator a metal. A partly filled 4f shell has several states in r²SCAN, and a calculation can end in one that is up to 0.1 eV per atom above the lowest.", "Beside the open 4f shell of trivalent Ce, Eu or Yb, the gap in r²SCAN+rVV10 usually opens at the 4f levels, and was 4 to 8 times too narrow in our tests on five oxides.", "r²SCAN+rVV10 can choose the wrong magnetic order, or give one to a crystal that really has none."], "caution": "Some of these results are doubtful; see the notes after them.", "values": {"refractive_index_at_long_wavelengths": 2.18, "electronic_permittivity": 4.75, "refractive_index_at_589_nm": 2.25, "refractive_index_at_589_nm_by_polarisation": {"along a": 2.29, "along b": 2.22, "along c": 2.25}, "birefringence_at_long_wavelengths": 0.061, "birefringence_at_589_nm": 0.069, "abbe_number": null, "onset_of_direct_absorption_at_1_per_μm_eV": 3.64, "onset_above_band_gap_eV": 1.17, "onset_of_direct_absorption_at_10_per_μm_eV": 4.88, "direct_absorption_at_589_nm_per_μm": 0, "efficiency_of_an_ideal_solar_cell_0.5_μm_thick_by_direct_absorption_percent": 2.5}, "structure": {"cell": {"a": 4.349, "b": 13.936, "c": 11.073}, "sites": [["Li", "4c", 0, 0.4715, 0.25], ["Ba", "4c", 0, 0.7472, 0.25], ["Ce", "4a", 0, 0, 0], ["Se", "4c", 0, 0.0716, 0.25], ["Se", "8f", 0, 0.3636, 0.067]], "relaxed_in": "r²SCAN+rVV10", "starting_structure": "a calculated one from the Open Quantum Materials Database"}, "ground_state": {"method": "r²SCAN+rVV10", "program": "dft", "energy_above_hull_meV_per_atom": 0, "magnetic_order": "antiferromagnetic", "kind_of_order_is_decided_in_this_method": false}, "notes_on_the_results": {"notes": ["Every transition is moved up by 2.01 eV, which makes the least direct gap 2.65 eV, as in HSE06. The band gap in HSE06 is 2.47 eV, and without phonons nothing is absorbed between the two.", "The transition across r²SCAN+rVV10's least direct gap, at the zone-boundary point k = (0, 1, 0), is forbidden or nearly so: its Kane energy 2|p|²/m is under 0.01 eV. The first transition at that point whose mean Kane energy is 1 eV or more lies 2.21 eV higher.", "Direct absorption that is under 1 per μm, but can still matter in a thick piece, begins at the least direct gap of 2.65 eV.", "Some polarisation reaches 1 per μm at 2.99 eV, and each has done so by 3.63 eV. But they don't all reach it at once until 4.66 eV. By axis, it is first reached at 3.12 eV along a, 3.62 eV along b and 2.99 eV along c.", "Up to 10 eV, the mean ε₂, smoothed by 0.1 eV, has peaks of 7.9 at 6.5 eV and 9.5 at 7.9 eV.", "The mean index rises by 0.0575 from 656 to 486 nm, for an Abbe number of 21.8, which doesn't count, since the crystal absorbs at or near those wavelengths.", "Sunlight (AM1.5G) offers 6.6 mA/cm² above the band gap of 2.47 eV, of which a film 500 nm thick on a mirror, with no reflection at its front, absorbs 1.3 by direct transitions. With only the radiative loss of a perfect absorber with that gap, a film's efficiency would be 2.5%. That is as uncertain as the absorption near the edge.", "The shift exceeds the gap that it corrects, so the strength of the absorption near the edge is uncertain. Where that absorption is strong, the index is uncertain too, even at long wavelengths. In a magnet one shift for all transitions is crude, and those within an ion's own shell, which colour many such crystals, are missing. r²SCAN+rVV10 misplaces the f levels of Ce, so the transitions from or to them are unreliable.", "The remaining notes are on the crystal's structure and ground state.", "The magnetic order is undecided, since the lowest states are too close to rank with confidence.", "The gap depends on the order: in r²SCAN+rVV10 and on the same k-points, another state, with a net moment of 1.0 μB per formula unit, has a gap that is 0.06 eV narrower."]}, "run_times": {"this_property": ["HSE06 single point with band energies (12 atoms, 24 k-points, bands at 4 k-points, spin-polarised): 5.4 min on 16 vCPUs (Intel Xeon).", "r²SCAN+rVV10 single point with independent-particle optics, 2 runs (12 atoms, 108 k-points, spin-polarised): 65 s (1 k-point for the optics, 53 empty bands) and 12 min (94 empty bands, k·p interpolation between the k-points) on 16 vCPUs (Intel Xeon).", "Together these used 4.8 vCPU-hours."]}}